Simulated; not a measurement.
{"formula": "VAl3", "space_group": "I4/mmm", "property": "relaxed structure and ground state", "method": {"name": "r²SCAN-L", "program": "VASP 6.6.1", "in_general": "The crystal is relaxed with density functional theory in VASP, a plane-wave PAW code, using r²SCAN-L, a meta-GGA functional that takes the density's Laplacian in place of the orbitals' kinetic energy, with spin. DFT starts from a learned potential's guess (PET-MAD or PET-OMat) where that lies near the starting structure, and from the starting structure too where the guess goes far. A few collinear magnetic orders are tried wherever a moment survives, and the relaxation keeps the starting symmetry unless such an order lowers it. All this is at 0 K, for perfectly ordered crystals, without zero-point energy, spin–orbit coupling, a Hubbard U or long-range dispersion forces. VASP gives the energies, forces and stresses, and our own optimiser moves the atoms and the cell, with the stress corrected for the finite cutoff. With moments it converges badly in VASP at these settings. In our tests on 16 small magnets a tenth of its runs failed, and only four crystals had a result after four or more hours on 16 CPUs. Four elements that it doesn't take here converged in it to energies that seem too low by over 0.1 eV per atom, and a compound could do the same.", "caveats": ["In our tests this functional took one or more elements, which it isn't run on, to energies that seem too low by over 0.1 eV per atom. A compound could do the same."]}, "values": {"volume_Å3_per_atom": 14.33, "density_g_per_cm3": 3.82, "formation_energy_eV_per_atom": -0.331, "band_gap_eV": 0.0, "magnetic_order": "none"}, "structure": {"cell": {"a": 3.735, "c": 8.217}, "sites": [["V", "2a", 0, 0, 0], ["Al", "2b", 0, 0, 0.5], ["Al", "4d", 0, 0.5, 0.25]], "relaxed_in": "r²SCAN-L", "starting_structure": "a calculated one from the Materials Project", "before_relaxation": {"space_group": "I4/mmm", "cell": {"a": 3.741, "c": 8.238}, "sites": [["V", "2a", 0, 0, 0], ["Al", "2b", 0, 0, 0.5], ["Al", "4d", 0, 0.5, 0.25]]}}, "notes_on_the_results": {"notes": ["Relaxed VAl₃: space group I4/mmm, 4 atoms in the primitive cell, 14.33 Å³ per atom, 3.82 g/cm³", "Neighbours: V has 12 Al (4 at 2.64 and 8 at 2.78 Å) [cuboctahedron]. Al1 has 4 V at 2.64 Å and 8 Al at 2.78 Å [cuboctahedron]. Al2 has 8 Al (4 at 2.64 and 4 at 2.78 Å) and 4 V at 2.78 Å [cuboctahedron]. The shortest V–V distance is 3.74 Å.", "Formation energy: −0.331 eV per atom, from bcc V (space group Im-3m) and fcc Al (space group Fm-3m).", "Magnetism: no moments. No lower state came from starting with parallel or opposed spins.", "Band gap (r²SCAN-L): none, as the valence and conduction bands overlap, by at least 0.13 eV. The density of states at the Fermi level, averaged over about 0.1 eV, is 0.19 per eV per atom."]}, "run_times": {"this_calculation": ["VASP, r²SCAN-L single point, 11 runs (light settings): from 43 s (4 atoms, 392 k-points) to 6.6 min (8 atoms, 216 k-points, spin-polarised) on 4 vCPUs, summing to 30 min.", "The learned potential PET-OMat, finite-difference Hessian to precondition DFT's relaxation, 3 runs (4 atoms): 10 to 13 s each on 4 vCPUs (AMD EPYC), summing to 35 s.", "VASP, r²SCAN-L relaxation, 2 runs (4 atoms, 3 steps): 2.4 min (144 k-points) and 2.8 min (400 k-points) on 4 vCPUs (AMD EPYC).", "VASP, r²SCAN-L relaxation (4 atoms, 2,025 k-points, 3 steps): 4.1 min on 16 vCPUs (AMD EPYC).", "VASP, r²SCAN-L single point with band energies (4 atoms, 864 k-points, bands at 811 k-points): 5.8 min on 4 vCPUs (AMD EPYC).", "Together these used 3.9 vCPU-hours."]}}